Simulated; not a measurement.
{"formula": "Pb5TeO8", "space_group": "P2_1/c", "property": "spin–orbit splittings at the band edges", "method": {"name": "r²SCAN with spin–orbit coupling", "program": "dft", "known_error": "In our tests on 11 semiconductors with no atom heavier than tellurium, r²SCAN's split-off energies were typically 5% under the measured ones (in Carrier and Wei, arXiv:cond-mat/0403409), while its gaps are usually too narrow, and its spin splittings have had only one test against measurement (Sakano et al., arXiv:1205.3005)."}, "notes": ["The bands, and so the gap, were made self-consistent with spin–orbit coupling, with no atom moved.", "The crystal has an inversion, which with time reversal keeps every level twofold, so no band's spins are split.", "Coordinates of k are in the reciprocal axes of the conventional cell.", "The remaining notes are on the crystal's structure and ground state.", "The gap in r²SCAN is typically 20 to 30% too narrow, by our tests.", "With spin–orbit coupling a gap in r²SCAN is usually too narrow, so it needn't be nearer the real one than the gap without."], "caution": "The crystal's structure or ground state is in some doubt; see the notes after the results.", "structure": {"cell": {"a": 7.499, "b": 12.119, "c": 13.005, "beta": 124.24}, "sites": [["Pb", "4e", 0.09, 0.129, 0.2576], ["Pb", "4e", 0.2139, 0.1568, 0.5789], ["Pb", "4e", 0.2328, 0.6179, 0.6251], ["Pb", "4e", 0.2826, 0.1062, 0.9014], ["Pb", "4e", 0.3251, 0.6201, 0.9568], ["Te", "4e", 0.424, 0.6125, 0.2805], ["O", "4e", 0.0831, 0.5488, 0.7172], ["O", "4e", 0.1258, 0.6206, 0.1517], ["O", "4e", 0.2758, 0.0872, 0.0786], ["O", "4e", 0.3274, 0.0753, 0.4712], ["O", "4e", 0.3443, 0.5754, 0.3978], ["O", "4e", 0.4257, 0.0462, 0.75], ["O", "4e", 0.4403, 0.733, 0.8257], ["O", "4e", 0.4806, 0.1491, 0.3229]], "relaxed_in": "r²SCAN", "starting_structure": "a calculated one from the Materials Project"}, "values": {"r²SCAN_gap_without_the_coupling_eV": 2.58, "r²SCAN_gap_with_the_coupling_eV": 2.42, "valence_top_at": "near k = (0.5, 0.25, 0)", "conduction_bottom_at": "Γ", "valence_spin_splitting_meV": 0, "valence_spin_splitting_coefficient_α_eV_Å": 0, "conduction_spin_splitting_meV": 0, "conduction_spin_splitting_coefficient_α_eV_Å": 0}, "ground_state": {"method": "r²SCAN", "program": "dft", "energy_above_hull_meV_per_atom": 0, "magnetic_order": "none"}, "notes_on_the_results": {"notes": ["Without the coupling, neither edge is a threefold level that lies clear of the other bands, so no split-off energy is given.", "The remaining notes are on the crystal's structure and ground state.", "The ground state's band edges weren't searched for again with spin–orbit coupling, so its gap with that may be too wide."]}, "run_times": {"this_property": ["r²SCAN+SOC single point with band energies (56 atoms, 12 k-points, with a search for the band edges over many further k-points): 2.2 min on 16 vCPUs (Intel Xeon)."]}}